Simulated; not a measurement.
{"formula": "TaPd4Cu", "space_group": "C2/m", "property": "plasma frequency and Fermi velocity", "method": {"name": "r²SCAN", "program": "The DFT code and BoltzTraP2 26.3.1", "known_error": "In our tests on 28 metals, its plasma frequencies missed the measured ones by 13% in the median and were mostly too high, most of all in the magnets Fe and FeSn, at 1.7 and 2.6 times the measured."}, "notes": ["BoltzTraP2 interpolated the bands from 580 irreducible k-points. The sums over the Fermi surface are at 300 K, without spin–orbit coupling. The plasma frequency is Drude's, unscreened. All electrons are taken to have one mean free path λ, which isn't calculated. Correlations that make electrons heavier are left out."], "values": {"plasma_frequency_eV": 4.06, "rms_fermi_velocity_1e5_m_per_s": 4.74, "resistivity_times_mean_free_path_1e-16_ohm_m2": 14.9, "lowest_plasma_frequency_eV": 3.91, "highest_plasma_frequency_eV": 4.28, "resistivity_times_mean_free_path_along_best_axis_1e-16_ohm_m2": 12.9, "resistivity_times_mean_free_path_along_worst_axis_1e-16_ohm_m2": 16.9}, "structure": {"cell": {"a": 9.18, "b": 3.625, "c": 5.613, "beta": 108.93}, "sites": [["Ta", "2a", 0, 0, 0], ["Pd", "4i", 0.3382, 0, 0.1721], ["Pd", "4i", 0.3462, 0, 0.6691], ["Cu", "2c", 0, 0, 0.5]], "relaxed_in": "r²SCAN", "starting_structure": "a calculated one from the Alexandria database"}, "ground_state": {"method": "r²SCAN", "program": "dft", "energy_above_hull_meV_per_atom": 26, "magnetic_order": "none"}, "notes_on_the_results": {"notes": ["The plasma frequency is 4.28 eV along b, 4.00 at 7° from c and 3.91 at 7° from the normal to the bc plane, with a root mean square of 4.06. On their own k-mesh, these sums have 0.41 states per eV and atom at the Fermi level.", "The resistivity times λ is 12.9 × 10⁻¹⁶ Ω m² along b, 15.4 at 6° from [10−1] and 16.9 at 23° from [101], with a harmonic mean of 14.9."]}, "run_times": {"this_property": ["r²SCAN single point with band energies, 3 runs (6 atoms, 525 k-points): from 10 s (bands at 262 k-points) to 11 s (bands at 320 k-points) on 16 vCPUs (AMD EPYC), summing to 31 s.", "BoltzTraP2, band interpolation and Boltzmann transport, 2 runs (6 atoms, 4 bands): 6 s (262 irreducible k-points) and 7 s (580 irreducible k-points) on 4 vCPUs (AMD EPYC).", "Together these used 9.1 vCPU-minutes."]}}